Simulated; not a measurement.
{"formula": "TaCoRuPt", "space_group": "Pmmm", "property": "orbital make-up of the electronic states", "method": {"name": "r²SCAN, with Löwdin's projections of the states", "program": "our DFT code", "known_error": "In our tests on 61 crystals, our DFT code and VASP agreed within 0.05 eV on a centre and 1 point on a share nine times in ten, but another choice of orbitals often changes a share by 10 to 60% of itself, and typically moves a centre by 0.1 eV, or by 0.3 for an early metal's d and 0.7 for a metal's p."}, "notes": ["Our DFT code projects the states on free atoms' orbitals, made orthogonal by Löwdin's method, and our own script averages over energy, so counts and shares are approximate.", "A shell's centre is the mean energy of the middle 80% of its filled states, over all its element's atoms, and its marks are the means around their 10% and 90% points. Its count includes its share of the bonds, so a formally empty shell has one too.", "Energies are from the Fermi level, and states are counted down to −12 eV, or −17 for Ta 5d. A shell may have gaps between its marks, so its centre is a mean and needn't be a level. Weight in a distant band can pull a mark far out, and the centre too.", "Densities of states are of both spins, and are converged to about 5%, except beside narrow peaks and in dips. Those at the Fermi level are averaged over about 0.1 eV, so beside a steep edge they take in its tail.", "The rest of the states lies in shells that aren't named, such as most elements' outer s, or in no orbital, as between the atoms. Most metals' empty p shells aren't projected on, so their neighbours' counts and shares take in part of that weight.", "These states are calculated without spin–orbit coupling, which would split Pt 5d and Ta 5d.", "The remaining notes are on the crystal's structure and ground state.", "r²SCAN puts the magnetic metals Cr, Fe and Co too low in energy beside many of their compounds, so one that has been made can seem unstable, most of all where that element is among its competing phases.", "r²SCAN can give a metal moments that are too large, or that the real one lacks, and can choose the wrong order."], "values": {"filled_shells": {"Ta 5d": {"electrons_per_atom": 3.9, "centre_eV": -3.46, "lower_mark_eV": -6.1, "upper_mark_eV": -1.0}, "Co 3d": {"electrons_per_atom": 7.7, "centre_eV": -2.29, "lower_mark_eV": -4.6, "upper_mark_eV": -0.7}, "Ru 4d": {"electrons_per_atom": 7.4, "centre_eV": -2.73, "lower_mark_eV": -5.5, "upper_mark_eV": -0.7}, "Pt 5d": {"electrons_per_atom": 8.8, "centre_eV": -4.36, "lower_mark_eV": -6.0, "upper_mark_eV": -1.7}}, "states_at_the_fermi_level_per_eV_per_atom": 0.45, "mean_states_per_eV_per_atom_in_ranges_from_the_fermi_level": {"−1.5 to 0 eV": 1.0, "−0.3 to 0 eV": 0.52, "0 to 0.3 eV": 0.4, "0 to 1.5 eV": 0.53}, "shares_at_the_fermi_level_percent": {"Co 3d": 30, "Ru 4d": 28, "Ta 5d": 19, "Pt 5d": 12, "the rest": 11}, "states_at_the_fermi_level_per_eV_per_atom_of_its_element": {"Ta 5d": 0.33, "Co 3d": 0.54, "Ru 4d": 0.51, "Pt 5d": 0.21}}, "structure": {"cell": {"a": 3.837, "b": 3.735, "c": 3.961}, "sites": [["Ta", "1a", 0, 0, 0], ["Co", "1d", 0.5, 0, 0.5], ["Ru", "1f", 0.5, 0.5, 0], ["Pt", "1g", 0, 0.5, 0.5]], "relaxed_in": "r²SCAN", "starting_structure": "a calculated one from the Alexandria database"}, "ground_state": {"method": "r²SCAN", "program": "our DFT code", "energy_above_hull_meV_per_atom": 8, "magnetic_order": "antiferromagnetic"}, "notes_on_the_results": {"notes": ["Within 1.5 eV of the Fermi level the density of states, per eV and atom and averaged over about 0.1 eV, is highest (1.41) at the lower end of that range. Within 1.5 eV of the Fermi level it is lowest (0.34) at +1.10 eV."]}, "run_times": {"this_property": ["Our DFT code, r²SCAN single point with density of states (8 atoms, 490 k-points, 2,592-point k-mesh for the density of states, spin-polarised): 65 s on 16 vCPUs (AMD EPYC)."]}}